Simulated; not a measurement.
{"material": "amorphous SiO₂/largely crystalline HfO₂ with an oxide layer of 75% Be and 25% Ca", "family": "dipole layers between amorphous silica and largely crystalline hafnia", "design": {"dopant": "Be", "codopant": "Ca", "share": 25}, "added_cations_1e14_per_cm2": {"Be": 5.44, "Ca": 1.81}, "method": "Learned potentials made this structure. NEP89 quenched the two films, and PET-MAD relaxed them, and then, with every mass set to 25 u, melted the middle of the stack at 5000 K, held it at 3200 K for 4.5 ps, cooled it to 1400 K in 9 ps and then to 100 K, and relaxed it. r²SCAN at 500 eV (PAW, Γ point, dipole correction) then relaxed it for up to 12 steps, towards 0.12 eV/Å. Atoms tagged 0 stayed where the potentials put them, and those tagged 2 moved as one body. The undoped stacks' and crystalline oxides' values were calculated beforehand in the DFT code, with the same PAW files. A threshold shift is the vacuum step of a blank, which is the same stack with a layer of HfO₂, less this stack's.", "check_against_measurements": "This method missed its check: for six elements, differences between mean shifts were 0.32 V off, where 0.25 was allowed and predicting no change gives 0.44. That supports a large change's direction, and not its size. The other quantities are unchecked. No measured shift was compared for Be. No measured shift was compared for Ca.", "limits": "There is no silicon channel, gate metal or fixed charge, and the layer was put at the interface by hand. The potentials have no explicit long-range electrostatics. PET-MAD's energies favour large dipoles more than r²SCAN's do, so it probably exaggerates differences between layers. The slab's free faces can set its gap. The melt's height is fixed by an assumed volume for each oxide, which the added thickness mostly repeats.", "note": "This is one small glass. Its step scatters from glass to glass by 0.6 to 1.2 V, depending on the layer, so only the mean of many is a prediction. A state's shares are as the DFT code divides it among the atoms, and another division would give other shares.", "zero_of_the_shifts": "The blank only adds HfO₂ to HfO₂, which should shift nothing, yet its vacuum step lies 0.26 ± 0.05 V from that of the stack with no layer, for an unknown cause. So the zero of these shifts is unsure by about that much, and those from the blank were mostly more negative than the measured ones. This layer's mean shift is negative from the blank and positive from the stack with no layer, so the calculation doesn't show which way it moves a threshold.", "threshold_shift_of_all_cells_V": {"mean": -0.222, "standard_error": 0.069, "cells": 128, "mean_from_the_stack_with_no_layer": 0.042}, "r2SCAN": {"vacuum_step_hafnia_less_silica_eV": 0.206, "slab_gap_eV": 3.811, "highest_filled_state_shares": {"Si": 0.0, "O": 0.95, "Hf": 0.05, "Be": 0.0, "Ca": 0.0}, "lowest_empty_state_shares": {"Si": 0.23, "O": 0.66, "Hf": 0.01, "Be": 0.03, "Ca": 0.06}, "threshold_shift_V": -2.348, "largest_force_left_eV_per_angstrom": 0.077, "dopants": {"Be": {"effective_coordination_number": 3.01, "oxygen_bond_angstrom": 1.559, "share_of_its_oxygens_on_Si": 0.75, "share_of_its_oxygens_on_Hf": 0.31}, "Ca": {"effective_coordination_number": 3.68, "oxygen_bond_angstrom": 2.302, "share_of_its_oxygens_on_Si": 0.56, "share_of_its_oxygens_on_Hf": 0.56}}, "Si_O_Si_bridges": 41, "oxygens_on_one_Si": 14, "O_O_bonds": 0}, "structure_from_the_learned_potentials": {"cell_angstrom": [10.5, 10.5, 28.0], "elements": "Si Si O O O Si O Si Si O O Si O O Si O O O O O O Si O O Si Si Si Si O O O Si O O O O Si O Si O O O O O Si O O O Si O O Si O Si O O Si O O O Si O Si O O O O O Si O Si O Hf O Hf O O O O O O O O O Hf Hf Hf Hf O O O O O O O Hf Hf Hf O O O O O Hf Hf O O O O Hf O Hf O O O Hf O Hf Hf O Hf O O Hf O O O O Hf Hf Hf O Hf O O O O O Hf O Hf O O O Be Be Be O Ca O O Ca Be O Be O O O O Be", "tags": "1101001110111000010010110100001001100010000000110111110001011111001110111111111111212121212221121122212222212222121221221212122121211121211112221111111111111111", "positions_angstrom": [[1.5, 7.723, 15.04], [5.823, 7.571, 9.628], [6.332, 1.3, 5.308], [2.355, 5.288, 10.072], [5.314, 8.679, 8.516], [4.929, 1.329, 6.162], [5.053, 2.526, 13.138], [8.26, 3.595, 10.659], [0.246, 1.856, 15.58], [9.841, 3.925, 7.035], [6.801, 3.057, 11.217], [7.423, 10.35, 12.921], [9.412, 2.483, 10.96], [1.359, 10.039, 5.555], [8.41, 9.022, 7.502], [3.289, 8.158, 5.735], [5.456, 6.79, 6.532], [6.199, 5.172, 12.789], [3.045, 9.826, 7.748], [9.927, 9.384, 7.073], [4.554, 6.698, 10.161], [8.284, 3.799, 7.497], [1.36, 1.126, 10.772], [9.872, 1.739, 16.951], [10.483, 0.13, 6.2], [0.618, 8.015, 12.01], [7.74, 1.018, 6.083], [6.879, 6.454, 7.226], [4.402, 2.863, 6.242], [0.426, 1.409, 7.07], [1.694, 2.023, 16.278], [3.821, 6.833, 6.514], [3.861, 0.31, 5.472], [7.632, 3.557, 13.638], [8.346, 6.409, 13.957], [8.003, 7.577, 6.897], [0.567, 2.962, 7.462], [3.082, 6.84, 7.993], [0.533, 2.531, 10.624], [7.867, 2.301, 7.069], [8.279, 9.181, 9.094], [9.19, 0.723, 5.329], [6.716, 6.516, 8.845], [3.444, 5.372, 5.888], [4.472, 10.071, 8.521], [1.948, 3.514, 6.887], [8.026, 10.408, 11.398], [3.814, 10.376, 10.046], [2.856, 9.693, 6.118], [8.57, 4.923, 11.617], [0.622, 7.991, 13.663], [3.522, 5.828, 9.174], [6.77, 8.128, 10.857], [7.874, 5.212, 13.072], [8.104, 3.951, 9.089], [0.556, 2.949, 9.08], [3.469, 4.04, 6.837], [0.838, 6.464, 11.646], [7.447, 10.14, 6.864], [9.254, 8.978, 15.229], [6.2, 3.501, 12.666], [2.464, 8.998, 15.362], [1.825, 5.16, 11.589], [2.958, 5.212, 12.685], [3.98, 4.497, 8.342], [5.157, 0.792, 7.696], [3.315, 0.621, 12.472], [0.303, 0.621, 14.573], [2.545, 0.047, 11.167], [7.414, 4.981, 6.801], [8.263, 8.974, 10.694], [9.636, 8.358, 11.332], [7.566, 6.45, 18.544], [0.52, 4.572, 17.076], [7.493, 1.168, 18.538], [7.459, 10.287, 16.958], [0.508, 9.946, 17.295], [7.51, 5.023, 16.984], [2.17, 7.826, 19.006], [7.379, 2.553, 17.047], [2.767, 3.981, 15.069], [9.267, 2.662, 19.059], [2.288, 9.552, 22.683], [5.857, 5.319, 18.949], [2.285, 2.868, 21.158], [2.497, 3.882, 17.102], [5.785, 8.117, 21.163], [9.107, 9.137, 17.322], [4.036, 6.714, 20.677], [5.764, 2.609, 19.075], [9.287, 9.548, 22.688], [7.535, 9.236, 20.87], [2.285, 1.492, 22.63], [9.406, 7.8, 18.871], [5.771, 0.079, 18.767], [4.038, 0.203, 22.255], [2.352, 9.18, 17.483], [9.137, 3.772, 17.342], [2.286, 6.742, 22.633], [0.536, 9.235, 20.867], [0.539, 6.714, 20.676], [4.267, 2.532, 16.953], [0.536, 3.985, 20.865], [5.786, 2.869, 21.158], [7.537, 0.201, 22.256], [2.283, 4.3, 22.684], [7.534, 6.716, 20.677], [2.332, 5.334, 18.67], [4.035, 1.464, 20.674], [7.536, 5.452, 22.256], [0.538, 1.464, 20.672], [9.286, 2.868, 21.157], [9.294, 5.313, 18.746], [5.787, 4.297, 22.687], [5.766, 7.868, 18.957], [4.035, 5.452, 22.258], [7.537, 1.464, 20.673], [5.78, 9.061, 17.204], [0.537, 5.451, 22.255], [9.286, 6.739, 22.63], [0.49, 1.095, 18.601], [4.036, 3.986, 20.87], [3.925, 7.757, 17.125], [9.286, 8.118, 21.162], [2.326, 0.117, 18.907], [4.039, 9.238, 20.866], [9.286, 1.488, 22.626], [4.026, 10.333, 16.999], [2.287, 8.118, 21.16], [4.053, 1.226, 18.541], [0.537, 0.203, 22.254], [8.315, 0.839, 13.893], [4.086, 6.408, 18.603], [0.813, 7.369, 16.519], [5.785, 9.546, 22.692], [9.782, 3.024, 14.915], [9.287, 4.298, 22.685], [2.253, 2.617, 18.874], [5.84, 3.878, 17.501], [9.18, 0.04, 18.898], [0.573, 6.309, 18.438], [5.787, 1.486, 22.625], [7.537, 3.986, 20.868], [5.783, 6.737, 22.633], [2.854, 5.202, 14.214], [4.776, 1.052, 12.572], [8.494, 7.965, 14.321], [7.501, 7.778, 17.053], [3.402, 1.775, 14.877], [2.783, 6.702, 14.788], [5.255, 8.407, 15.193], [5.567, 7.884, 13.145], [3.826, 7.906, 15.529], [7.617, 8.806, 13.361], [8.613, 2.408, 14.151], [1.078, 3.702, 11.602], [1.747, 9.106, 11.464], [5.84, 0.031, 12.84], [4.235, 5.066, 17.046], [9.522, 10.34, 14.574]]}, "structure_after_r2SCAN": {"cell_angstrom": [10.5, 10.5, 28.0], "elements": "Si Si O O O Si O Si Si O O Si O O Si O O O O O O Si O O Si Si Si Si O O O Si O O O O Si O Si O O O O O Si O O O Si O O Si O Si O O Si O O O Si O Si O O O O O Si O Si O Hf O Hf O O O O O O O O O Hf Hf Hf Hf O O O O O O O Hf Hf Hf O O O O O Hf Hf O O O O Hf O Hf O O O Hf O Hf Hf O Hf O O Hf O O O O Hf Hf Hf O Hf O O O O O Hf O Hf O O O Be Be Be O Ca O O Ca Be O Be O O O O Be", "tags": "1101001110111000010010110100001001100010000000110111110001011111001110111111111111212121212221121122212222212222121221221212122121211121211112221111111111111111", "positions_angstrom": [[1.28, 7.737, 14.922], [5.788, 7.549, 9.614], [6.332, 1.3, 5.308], [2.274, 5.273, 9.994], [5.314, 8.679, 8.516], [4.929, 1.329, 6.162], [4.807, 2.604, 12.924], [8.203, 3.576, 10.656], [-0.014, 1.938, 15.396], [9.841, 3.925, 7.035], [6.723, 3.031, 11.135], [7.199, 10.401, 12.826], [9.357, 2.466, 10.942], [1.359, 10.039, 5.555], [8.41, 9.022, 7.502], [3.289, 8.158, 5.735], [5.456, 6.79, 6.532], [6.02, 5.225, 12.554], [3.045, 9.826, 7.748], [9.927, 9.384, 7.073], [4.522, 6.676, 10.143], [8.284, 3.799, 7.497], [1.246, 1.074, 10.704], [9.594, 1.803, 16.754], [10.483, 0.13, 6.2], [0.498, 7.983, 11.918], [7.74, 1.018, 6.083], [6.879, 6.454, 7.226], [4.402, 2.863, 6.242], [0.426, 1.409, 7.07], [1.424, 2.101, 16.104], [3.821, 6.833, 6.514], [3.861, 0.31, 5.472], [7.336, 3.618, 13.593], [8.098, 6.466, 13.866], [8.003, 7.577, 6.897], [0.567, 2.962, 7.462], [3.082, 6.84, 7.993], [0.473, 2.508, 10.613], [7.867, 2.301, 7.069], [8.279, 9.181, 9.094], [9.19, 0.723, 5.329], [6.716, 6.516, 8.845], [3.444, 5.372, 5.888], [4.472, 10.071, 8.521], [1.948, 3.514, 6.887], [7.903, 10.438, 11.343], [3.764, 10.364, 10.032], [2.856, 9.693, 6.118], [8.483, 4.896, 11.616], [0.424, 7.946, 13.544], [3.487, 5.816, 9.169], [6.699, 8.133, 10.833], [7.664, 5.247, 12.992], [8.104, 3.951, 9.089], [0.556, 2.949, 9.08], [3.469, 4.04, 6.837], [0.705, 6.439, 11.512], [7.447, 10.14, 6.864], [9.044, 9.045, 15.078], [5.996, 3.55, 12.509], [2.201, 9.048, 15.198], [1.733, 5.168, 11.511], [2.889, 5.324, 12.571], [3.98, 4.497, 8.342], [5.157, 0.792, 7.696], [3.128, 0.614, 12.432], [0.059, 0.704, 14.383], [2.431, 0.008, 11.114], [7.414, 4.981, 6.801], [8.168, 8.993, 10.686], [9.52, 8.362, 11.303], [7.27, 6.521, 18.352], [0.23, 4.648, 16.892], [7.203, 1.25, 18.347], [7.179, 10.371, 16.774], [0.224, 10.013, 17.115], [7.223, 5.106, 16.794], [1.873, 7.889, 18.821], [7.093, 2.629, 16.839], [2.516, 4.016, 14.877], [8.961, 2.721, 18.858], [1.981, 9.614, 22.491], [5.563, 5.386, 18.757], [1.978, 2.93, 20.966], [2.205, 3.96, 16.922], [5.478, 8.179, 20.972], [8.822, 9.217, 17.168], [3.729, 6.776, 20.486], [5.472, 2.676, 18.875], [8.98, 9.611, 22.496], [7.228, 9.298, 20.679], [1.978, 1.554, 22.438], [9.105, 7.858, 18.683], [5.473, 0.145, 18.573], [3.731, 0.265, 22.063], [2.065, 9.257, 17.321], [8.85, 3.852, 17.164], [1.979, 6.805, 22.441], [0.229, 9.298, 20.676], [0.232, 6.777, 20.485], [3.981, 2.612, 16.774], [0.229, 4.048, 20.673], [5.479, 2.931, 20.966], [7.23, 0.264, 22.064], [1.977, 4.363, 22.492], [7.227, 6.778, 20.485], [2.047, 5.393, 18.495], [3.728, 1.527, 20.482], [7.229, 5.514, 22.065], [0.231, 1.526, 20.48], [8.979, 2.93, 20.966], [8.994, 5.371, 18.571], [5.48, 4.359, 22.495], [5.478, 7.934, 18.768], [3.729, 5.514, 22.067], [7.23, 1.526, 20.481], [5.497, 9.152, 17.043], [0.23, 5.514, 22.064], [8.98, 6.801, 22.439], [0.202, 1.158, 18.424], [3.729, 4.048, 20.678], [3.656, 7.854, 16.961], [8.979, 8.18, 20.97], [2.04, 0.183, 18.736], [3.732, 9.301, 20.674], [8.979, 1.55, 22.434], [3.725, 10.435, 16.797], [1.98, 8.181, 20.969], [3.76, 1.304, 18.358], [0.23, 0.265, 22.062], [8.044, 0.905, 13.814], [3.797, 6.476, 18.419], [0.568, 7.402, 16.37], [5.478, 9.608, 22.5], [9.535, 3.108, 14.724], [8.98, 4.361, 22.493], [1.948, 2.685, 18.672], [5.548, 3.96, 17.311], [8.887, 0.112, 18.713], [0.284, 6.356, 18.289], [5.48, 1.548, 22.433], [7.23, 4.048, 20.676], [5.476, 6.8, 22.441], [2.703, 5.269, 14.098], [4.567, 1.118, 12.447], [8.234, 8.02, 14.237], [7.208, 7.86, 16.856], [3.155, 1.772, 14.77], [2.587, 6.75, 14.674], [4.975, 8.515, 15.012], [5.324, 7.913, 13.026], [3.568, 8.003, 15.378], [7.359, 8.858, 13.277], [8.319, 2.462, 14.081], [1.047, 3.681, 11.573], [1.66, 9.049, 11.375], [5.635, 0.103, 12.654], [3.941, 5.153, 16.85], [9.295, 10.408, 14.438]]}, "run_times": ["melt and quench of 2 cells with the learned potential PET-MAD, 64 runs (160 atoms): 3,147 to 11,234 s each on 4 vCPUs (AMD EPYC, Intel Xeon).", "r²SCAN relaxation, 128 runs (160 atoms): 100 to 1,109 s each on 16 vCPUs (AMD EPYC, Intel Xeon).", "HSE06 single point, 4 runs (160 atoms): 388 to 697 s each on 16 vCPUs (AMD EPYC, Intel Xeon)."]}